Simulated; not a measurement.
{"formula": "BiNiO3", "space_group": "R3", "property": "magnetocrystalline anisotropy and orbital moments", "method": {"name": "r²SCAN with spin–orbit coupling, by second variation with a local stand-in for r²SCAN's exchange–correlation kernel in the spins' response", "program": "dft", "known_error": "On 20 ferromagnetic metals in our tests, given their measured structures and orders, it had the measured easy direction for 15 and the anisotropy constant within a factor of two for 10, but another order can reverse its sign."}, "notes": ["These values belong to the calculated collinear order, which may well not be the real one, and another order would have others.", "The finest k-mesh has 2,744 points, with 74 empty bands and a smearing of 0.1 eV.", "An element's sites are numbered as they come in the structure.", "The remaining notes are on the crystal's structure and ground state.", "The crystal's structure is within 0.1 Å of space group R3c.", "r²SCAN+U can choose the wrong magnetic order, or give one to a crystal that really has none."], "caution": "The crystal's structure or ground state is in some doubt; see the notes after the results.", "values": {"anisotropy_constant_MJ_per_m3": null}, "structure": {"cell": {"a": 5.478, "c": 13.364}, "sites": [["Bi", "3a", 0, 0, 0], ["Bi", "3a", 0, 0, 0.4988], ["Ni", "3a", 0, 0, 0.2258], ["Ni", "3a", 0, 0, 0.7226], ["O", "9b", 0.1079, 0.7627, 0.7962], ["O", "9b", 0.1117, 0.3565, 0.298]], "relaxed_in": "r²SCAN+U (U = 2.4 eV on Ni)", "starting_structure": "a calculated one from the Materials Project"}, "ground_state": {"method": "r²SCAN+U", "program": "dft", "energy_above_hull_meV_per_atom": 75, "magnetic_order": "ferromagnetic", "kind_of_order_is_decided_in_this_method": false}, "notes_on_the_results": {"notes": ["None of the figures below is given as a value, since it is an oxide or a halide that comes out as a metal, which is often false and then spoils the anisotropy.", "Spin–orbit coupling is added to the collinear state by second variation. In r²SCAN the spin moments within atomic spheres are Ni1 1.28, Ni2 0.63 μB. This calculation leaves out the U, so its moments and gap differ from the ground state's. The net spin moment gives μ₀M = 0.20 T.", "The spins come out lying in the plane at right angles to c. Along c they cost 0.186 meV per magnetic atom more, so K = −0.52 MJ/m³, to within about 0.02 from the k-points and their smearing.", "Orbital moments within atomic spheres, in second variation, with the spins along c and then along a, and positive where parallel to the atom's spin: Ni1 0.058 and 0.062; Ni2 0.025 and 0.029 μB.", "The remaining notes are on the crystal's structure and ground state.", "Started from a learned potential's guess instead, DFT relaxes the crystal into another form, with space group R3 and 12.31 Å³ per atom, which is 38 meV per atom lower.", "Another structure of this formula, one from the Materials Project in space group P2_1/m, lies 42 meV per atom below the crystal.", "The Ni ions lie on a symmetry axis and, by a rough count from the net moment, may have their d level partly filled, and no run started from a Jahn–Teller distortion that alternates from ion to ion. So r²SCAN+U could have missed a gap that needs such a distortion, or an order of the orbitals or charges.", "The crystal comes out as a metal with its U, which suits insulators: a U favours moments, and an order of charges or orbitals that would open a gap can be missed."]}, "run_times": {"this_property": ["r²SCAN single point with force-theorem magnetic anisotropy, 2 runs (10 atoms, 7×7×7 k-mesh, spin-polarised): 67 s and 1.8 min (14×14×14 k-mesh for the non-self-consistent bands) on 16 vCPUs.", "pymatgen, Ewald sums of magnetic dipoles: 1 s on 4 vCPUs (AMD EPYC).", "Together these used 47 vCPU-minutes."]}}